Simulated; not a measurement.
{"formula": "LaB2C2", "space_group": "P4/mbm", "property": "Raman spectrum", "method": {"name": "harmonic modes at Γ, from force constants by perturbation theory in r²SCAN", "program": "The DFT code, with our own scripts for the modes and their symmetries", "known_error": "In our tests on 8 metals, half of 23 measured Raman lines were met within 2.1%, but three were 13 to 15% off."}, "notes": ["Only a few kinds of bond are examined in naming a mode's motion, so it may also stretch others.", "The lines' areas aren't calculated.", "The k-points can move a metal's low modes far: in our tests a denser mesh raised one by half in one metal, and made a large imaginary one real in another."], "caution": "Some of these results are doubtful; see the notes after them.", "structure": {"cell": {"a": 5.39, "c": 4}, "sites": [["La", "2a", 0, 0, 0], ["B", "4h", 0.1379, 0.6379, 0.5], ["C", "4h", 0.339, 0.839, 0.5]], "relaxed_in": "r²SCAN", "starting_structure": "a measured one from the Crystallography Open Database"}, "values": {"lines_allowed_by_symmetry": 8, "strongest_line_cm-1": null, "strongest_line_percent_of_area": null, "strongest_line_efficiency_1e-9_per_cm_per_sr": null, "total_efficiency_1e-9_per_cm_per_sr": null, "lines": [{"frequency_cm-1": 384, "symmetry": "B1g", "kinetic_energy_and_motion": "C 64%, B 36%"}, {"frequency_cm-1": 422, "symmetry": "Eg", "kinetic_energy_and_motion": "C 89%"}, {"frequency_cm-1": 501, "symmetry": "Eg", "kinetic_energy_and_motion": "B 89%"}, {"frequency_cm-1": 610, "symmetry": "A1g", "kinetic_energy_and_motion": "B 55%, C 45%"}, {"frequency_cm-1": 875, "symmetry": "B1g", "kinetic_energy_and_motion": "B 64%, C 36%; stretches B–C"}, {"frequency_cm-1": 915, "symmetry": "B2g", "kinetic_energy_and_motion": "B 75%, C 25%; stretches B–C"}, {"frequency_cm-1": 1121, "symmetry": "B2g", "kinetic_energy_and_motion": "C 75%, B 25%; stretches B–C"}, {"frequency_cm-1": 1285, "symmetry": "A1g", "kinetic_energy_and_motion": "C 55%, B 45%; stretches B–C"}], "optical_modes_by_where_symmetry_allows_them": {"Raman": "2A1g + 2B1g + 2B2g + 2Eg", "infrared": "2A2u + 5Eu", "neither Raman nor infrared": "A1u + 2A2g + 2B1u"}}, "ground_state": {"method": "r²SCAN", "program": "dft", "energy_above_hull_meV_per_atom": 0, "magnetic_order": "none"}, "notes_on_the_results": {"notes": ["In r²SCAN the crystal has no gap, so any laser would be in resonance.", "A separate calculation of its harmonic spectrum, by frozen waves, found no imaginary mode at its own wavevectors."]}, "run_times": {"this_property": ["r²SCAN DFPT Γ-point phonons with their ground state (10 atoms, 784 k-points): 2.4 min on 16 vCPUs (AMD EPYC)."]}}